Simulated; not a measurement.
{"formula": "La6Pd2Al", "space_group": "Immm", "property": "plasma frequency and Fermi velocity", "method": {"name": "r²SCAN", "program": "The DFT code and BoltzTraP2 26.3.1", "known_error": "In our tests on 28 metals, its plasma frequencies missed the measured ones by 13% in the median and were mostly too high, most of all in the magnets Fe and FeSn, at 1.7 and 2.6 times the measured."}, "notes": ["BoltzTraP2 interpolated the bands from 3187 irreducible k-points. The sums over the Fermi surface are at 300 K, without spin–orbit coupling. The plasma frequency is Drude's, unscreened. All electrons are taken to have one mean free path λ, which isn't calculated. Correlations that make electrons heavier are left out."], "structure": {"cell": {"a": 9.733, "b": 10.505, "c": 10.802}, "sites": [["La", "8l", 0, 0.314, 0.2434], ["La", "8m", 0.1923, 0, 0.1617], ["La", "8n", 0.2873, 0.3292, 0], ["Pd", "4g", 0, 0.2088, 0], ["Pd", "4i", 0, 0, 0.3634], ["Al", "2b", 0, 0.5, 0.5], ["Al", "2d", 0.5, 0, 0.5]], "relaxed_in": "r²SCAN", "starting_structure": "a calculated one from the Alexandria database"}, "values": {"plasma_frequency_eV": 2.12, "rms_fermi_velocity_1e5_m_per_s": 2.44, "resistivity_times_mean_free_path_1e-16_ohm_m2": 28.7, "lowest_plasma_frequency_eV": 1.98, "highest_plasma_frequency_eV": 2.22, "resistivity_times_mean_free_path_along_best_axis_1e-16_ohm_m2": 26.8, "resistivity_times_mean_free_path_along_worst_axis_1e-16_ohm_m2": 30.4}, "ground_state": {"method": "r²SCAN", "program": "dft", "energy_above_hull_meV_per_atom": 32, "magnetic_order": "none"}, "notes_on_the_results": {"notes": ["The plasma frequency is 2.22 eV along c, 2.13 along a and 1.98 along b, with a root mean square of 2.12. On their own k-mesh, these sums have 0.88 states per eV and atom at the Fermi level.", "The resistivity times λ is 26.8 × 10⁻¹⁶ Ω m² along c, 29.2 along a and 30.4 along b, with a harmonic mean of 28.7."]}, "run_times": {"this_property": ["r²SCAN single point with band energies, 15 runs (18 atoms, 96 k-points): from 21 s (bands at 30 k-points) to 7.7 min (bands at 797 k-points) on 16 vCPUs, summing to 30 min.", "BoltzTraP2, band interpolation and Boltzmann transport, 5 runs (18 atoms, 12 bands): from 3 s (30 irreducible k-points) to 11 s (1,148 irreducible k-points) on 4 vCPUs (Intel Xeon), summing to 24 s.", "BoltzTraP2, band interpolation and Boltzmann transport (18 atoms, 12 bands, 3,187 irreducible k-points): 35 s on 32 vCPUs (Intel Xeon).", "Together these used 8.4 vCPU-hours."]}}